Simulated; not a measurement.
{"step": "SiF* → F* + Si*", "face": "ZrSi₂(021)", "about": "Part of a network of reactions for the thermal atomic layer deposition of ZrSi2 on itself. The slab was cut from the crystal at rev-vdW-DF2's lattice (a = 3.698, b = 14.789, c = 3.674 Å), and is 8.9 Å thick, with its lowest 56% of atoms held and Si outermost. In rev-vdW-DF2 it had the lowest surface energy, by only 2.8%, of 36 endings of 9 low-index faces that aren't polar, each in its smallest cell, at chemical potentials midway between those of the film's equilibria with its two neighbouring solids. In rev-vdW-DF2's tests of this slab with Cl, CO and an adatom, a finer k-mesh than the energies' moved an energy of adsorption by up to 0.02 eV (1.3%), a wider cell (where the site was the same) by 0.03 eV (2.3%), and more held layers by 0.10 eV (7.1%), where the percentages are of those energies' mean size. By rev-vdW-DF2's static energies this ending would take up more Si even at the film's Si-poor limit, so a lone fragment here binds to a face that would probably be partly covered.", "method": "Plane-wave PAW DFT in our DFT code. rev-vdW-DF2 made the structures and vibrations, from starts that learned potentials proposed, and r²SCAN+rVV10, optB88-vdW and RPBE are single points on those structures. optB88-vdW is close kin to rev-vdW-DF2, so their agreement shows little, and RPBE has no dispersion, so it binds large fragments too weakly. A star marks what is adsorbed. Each fragment is alone in its cell on a clean face, where a film that grows is crowded and rough. Energies are electronic, with no zero-point energy unless they say so. The slab is Zr18Si36, with its lowest 30 atoms held, in a cell of 0.92 nm² by 25 Å, with a dipole correction. Its k-mesh is 2×2 shifted for structures and 3×3 for energies, which are extrapolated from a Gaussian smearing of 0.2 eV. Each energy had a search for lower electronic states. rev-vdW-DF2's also tested for a magnet, and the other methods have spin only where it found one. Wavenumbers are with the slab held still, so by the reduced mass the stretch of a bond to one of its atoms is too low, by up to about half where that atom is much the lighter. Reactants and products are each at their lowest found, and apart, from runs that aren't among those timed here. Atoms count as bonded within 1.22 times the sum of their covalent radii plus 0.1 Å, and hollows of different stacking aren't told apart.", "search": "The learned potential PET-MAD began 18 scans and 40 guesses with the bonds half made, and refined the lowest, which it also tried at 24 other places. Another learned potential climbed from 32 copies of the lowest tops. DFT tried 3 of the lowest paths, and a lower one may exist. Moves between sites and conformers are taken to be faster than the step. One calculator jumped between all these structures, which is the likely cause of any warning on its trajectory's energy.", "known_errors": ["Against 15 barriers of small molecules on Ru, Rh, Ir and NiAl, derived from measurements (three are those of functionals that match molecular beams, one of them RPBE), the mean absolute error was 0.41 eV (46% of the mean size) in rev-vdW-DF2, 0.50 (55%) in r²SCAN+rVV10, 0.35 (39%) in optB88-vdW and 0.16 (18%) in RPBE. On average rev-vdW-DF2 put the 7 from the gas 0.56 eV (77%) too low, the 5 splittings on the surface 0.29 eV (31%) too low and the 3 recombinations 0.28 eV (22%) too high. In rev-vdW-DF2, 29 differences between them of over 0.2 eV (0.87 on average) were 58% off, and 86% had the right sign. So rev-vdW-DF2 missed our pass mark (0.2 eV and 25%, with differences under 50% off and 85% right in sign). RPBE met it. Trends between faces are barely tested. No measured case had a halogen, a precursor or a large ligand, or was on Mo or a silicide.", "A random 162 steps were searched again on PET-MAD alone, about three times as hard and from another seed. In rev-vdW-DF2 its top was over 0.1 eV lower (about 14% of a typical barrier) in 24, and that much higher in 11. Only 10 of the lower ones were converged saddles that lead to the products, and those were at most 0.5 eV lower.", "As a test of the program alone, VASP made r²SCAN+rVV10 single points on the same structures for 1099 steps of smaller fragments without spin. Its barriers differed from our DFT code's by a mean 0.004 eV (0.6% of their mean size), and by at most 0.03."], "outcome": "The top is a saddle that was converged on DFT's forces, with a negative curvature along its mode. DFT relaxations from its two sides gave the structures before and after it. Those could stop at 0.05 eV/Å, so either may be a shelf and no true minimum.", "top_above_the_reactants_eV": {"rev-vdW-DF2": 1.08, "r²SCAN+rVV10": 1.29, "optB88-vdW": 1.08, "RPBE": 1.26, "range": "0.21 eV, 18% of their mean size (0.21 eV without RPBE)"}, "reaction_energy_eV": {"rev-vdW-DF2": 0.03, "r²SCAN+rVV10": 0.0, "optB88-vdW": -0.04, "RPBE": 0.17, "range": "0.21 eV, of values near zero (0.07 eV without RPBE)", "signs": "differ, but only by RPBE's"}, "rates": {"about": "By transition-state theory, at kT/h over the highest in free energy of the top and the two sides, with no tunnelling, diffusion or count of equivalent paths. Where two fragments meet, a constant is per site, and is to be multiplied by both coverages. The adsorbate's atoms vibrate harmonically on a rigid slab, with imaginary modes and those under 50 cm⁻¹ raised to that, which understates the entropy of what is loosely bound.", "°C": [200, 300, 400], "forward": {"rev-vdW-DF2_zero_point_change_to_the_top_eV": -0.03, "rev-vdW-DF2_prefactor_over_the_top_at_300_°C_per_s": "3.4e+12", "log10_rate_constant_per_s": {"rev-vdW-DF2": [1.3, 3.3, 4.7], "r²SCAN+rVV10": [-0.9, 1.5, 3.1], "optB88-vdW": [1.4, 3.3, 4.7], "RPBE": [-0.6, 1.7, 3.3], "range": [2.3, 1.8, 1.6], "range_without_RPBE": [2.3, 1.8, 1.6]}}, "backward": {"rev-vdW-DF2_zero_point_change_to_the_top_eV": -0.02, "rev-vdW-DF2_prefactor_over_the_top_at_300_°C_per_s": "4.5e+12", "log10_rate_constant_per_s": {"rev-vdW-DF2": [1.7, 3.6, 5.0], "r²SCAN+rVV10": [-0.9, 1.5, 3.2], "optB88-vdW": [1.0, 3.0, 4.5], "RPBE": [1.2, 3.2, 4.7], "range": [2.6, 2.1, 1.8], "range_without_RPBE": [2.6, 2.1, 1.8]}}}, "in_rev-vdW-DF2": {"apart": {"SiF*": "Si to 3 Si and 2 Zr", "F*": "F to 1 Si and 1 Zr", "Si*": "Si to 2 Si and 2 Zr"}, "along_the_path": {"before": {"eV_against_the_top_on_the_structures_mesh": -1.06, "parting_F1–Si2_Å": 1.62, "bonded": "Si to 3 Si and 2 Zr"}, "top": {"eV_against_the_top_on_the_structures_mesh": 0.0, "parting_F1–Si2_Å": 2.22, "bonded": "F to 1 Zr; Si to 3 Si and 2 Zr"}, "after": {"eV_against_the_top_on_the_structures_mesh": -0.17, "parting_F1–Si2_Å": 3.02, "bonded": "F to 1 Zr; Si to 3 Si and 3 Zr"}}, "at_the_top": {"bonds_to_the_slab_Å": {"F1–Zr(s)": [2.11], "Si2–Si(s)": [2.37, 2.48, 2.58], "Si2–Zr(s)": [2.85, 2.94]}, "own_bonds_Å": {"F1–Si2": 2.22}, "bader_charge_e": -0.63, "bader_charges_e": {"F1": -0.77, "Si2": 0.14}, "work_function_eV": {"clean": 4.95, "with_it": 4.99}, "d_band_centre_of_the_bonded_atoms_when_clean_eV": 1.3, "largest_move_of_a_slab_atom_Å": 0.23, "wavenumbers_cm-1": "147i 151 169 192 261 382", "structure_Å": "F1 0.00 0.00 1.16; Si2 2.03 0.63 0.52; Zr(s) -0.38 0.09 -0.91; Si(s) 2.28 0.53 -2.05; Zr(s) 1.69 3.09 -1.05; Si(s) 2.00 -1.51 -0.51; Si(s) 4.07 1.64 -0.47"}}, "run_times": ["a search for a fragment's poses with the learned potential PET-MAD (56 atoms): 69 s on 16 vCPUs (AMD EPYC).", "a search for a step's saddles with the learned potential PET-MAD (56 atoms): 446 s on 16 vCPUs (AMD EPYC).", "rev-vdW-DF2 search for a saddle and its ends in our DFT code, with the learned potential PET-MAD choosing the steps, 2 runs (56 atoms): 205 to 469 s each on 16 vCPUs (AMD EPYC, Intel Xeon).", "rev-vdW-DF2 relaxation of a slab in our DFT code (54 atoms): 18 s on 16 vCPUs (AMD EPYC).", "rev-vdW-DF2 single point on a slab in our DFT code, with a search for lower electronic states, 3 runs (54 to 56 atoms): 11 to 102 s each on 16 vCPUs (AMD EPYC).", "r²SCAN+rVV10 single point on a slab in our DFT code, with a search for lower electronic states, 2 runs (54 to 56 atoms): 105 to 180 s each on 16 vCPUs (Intel Xeon).", "optB88-vdW single point on a slab in our DFT code, with a search for lower electronic states, 2 runs (54 to 56 atoms): 43 to 50 s each on 16 vCPUs (Intel Xeon).", "RPBE single point on a slab in our DFT code, with a search for lower electronic states, 2 runs (54 to 56 atoms): 16 to 21 s each on 16 vCPUs (AMD EPYC).", "searches for saddles and their ends with a learned potential, and not DFT (56 atoms): 23 s on one shared H100.", "rev-vdW-DF2 force constants of an adsorbate by finite differences in our DFT code (56 atoms): 70 s on 16 vCPUs (AMD EPYC)."]}